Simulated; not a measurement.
{"formula": "NH4Fe(SO4)2", "space_group": "R3", "property": "effective masses", "method": {"name": "r²SCAN+U+rVV10 without spin–orbit coupling or phonons, as the bare bands' conductivity masses, averaged over each edge's carriers at 300 K", "program": "The DFT code and BoltzTraP2 26.3.1"}, "notes": ["A carrier's mass is the harmonic mean over directions.", "The distance to the next band is the least at one k-point, among the states within 0.1 eV of the edge.", "The masses are averaged over magnetic domains.", "The moments are held in their order, which a real crystal may have lost at 300 K. Another order, even of nearly the same energy, can halve or double a heavy mass.", "Values are capped at 50 mₑ. A heavier mass is only rough, and the interpolation's noise can make it far too light.", "These masses can depend strongly on the U, and with the same U two codes differed by a quarter in one of our tests. Real carriers in such a crystal may hop as small polarons, which are left out.", "The remaining notes are on the crystal's structure and ground state.", "In our tests on oxides, the gap in r²SCAN with a U missed measured ones by 0.5 eV on average, and was about as often too wide as too narrow.", "r²SCAN+U+rVV10 can choose the wrong magnetic order, or give one to a crystal that really has none."], "caution": "Some of these results are doubtful; see the notes after them.", "structure": {"cell": {"a": 4.807, "c": 23.637}, "sites": [["N", "3a", 0, 0, 0], ["H", "3a", 0, 0, 0.0432], ["H", "9b", 0.0992, 0.5496, 0.6529], ["Fe", "3a", 0, 0, 0.4927], ["S", "3a", 0, 0, 0.2303], ["S", "3a", 0, 0, 0.7545], ["O", "3a", 0, 0, 0.2922], ["O", "3a", 0, 0, 0.6935], ["O", "9b", 0.0282, 0.6364, 0.8762], ["O", "9b", 0.0566, 0.3629, 0.4432]], "relaxed_in": "r²SCAN+U+rVV10 (U = 2.5 eV on Fe)", "starting_structure": "a calculated one from the Materials Project"}, "values": {"electron_mass_mₑ": 22, "electron_masses_by_direction_mₑ": {"in the ab plane": 14, "along c": "over 50"}, "electron_density_of_states_mass_mₑ": 20, "effective_density_of_conduction_states_at_300_K_per_cm3": 2.2e+21, "distance_to_the_next_conduction_band_of_its_spin_eV": 0.01, "hole_mass_mₑ": 5.4, "hole_masses_by_direction_mₑ": {"in the ab plane": 6.7, "along c": 3.9}, "hole_density_of_states_mass_mₑ": 5.7, "effective_density_of_valence_states_at_300_K_per_cm3": 3.5e+20, "distance_to_the_next_valence_band_of_its_spin_eV": 0.0}, "ground_state": {"method": "r²SCAN+U+rVV10", "program": "dft", "energy_above_hull_meV_per_atom": 0, "magnetic_order": "antiferromagnetic"}, "notes_on_the_results": {"notes": ["Electrons: 14.5 mₑ in the ab plane and over 3400 along c, with a harmonic mean of 21.7. Their density-of-states mass, with all bands and valleys, is 19.7 mₑ. At the edge's own wavevector, the next band of its spin lies 0.10 eV higher. Among the states within 0.1 eV of the edge, that vertical distance falls to about 0.01 eV.", "The magnetic cell is twice as large as the crystal's primitive cell. That folds the bands, so the next band can be the same one, brought from another wavevector."], "on_the_method": {"known_error": "We have no test on magnets or on bands as narrow as its electrons' and holes', whose masses depend strongly on the functional and the U, and whose real carriers often hop as small polarons."}}, "run_times": {"this_property": ["r²SCAN+U+rVV10 single point with band energies, 5 runs (32 atoms, 128 k-points, spin-polarised): from 34 s (bands at 100 k-points) to 4.5 min (bands at 301 k-points) on 16 vCPUs, summing to 9.1 min.", "BoltzTraP2, band interpolation and Boltzmann transport (32 atoms, 20 bands, 361 irreducible k-points): 9 s on 4 vCPUs (Intel Xeon).", "Together these used 2.4 vCPU-hours."]}}